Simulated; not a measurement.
{"formula": "Y4PtAl", "space_group": "F-43m", "property": "Bader charges", "method": {"name": "r²SCAN, with Bader's analysis of the density", "program": "our DFT code", "known_error": "In our tests on over 100 crystals, our DFT code's and VASP's mean charges of an element differed by 0.01 e in the median, and by about 0.3 e at most, in perchlorates, where our DFT code's match a calculation with all the electrons."}, "notes": ["Sites are numbered by element in the order of the structure's list, and are given only where an element's atoms differ by 0.05 e or more.", "A Bader charge is not an oxidation state: in a salt it's usually smaller, and in an alloy it also counts how the atoms share the space.", "Our own script averages the atoms' charges, and gives any maximum of the density on a bond between two like atoms of a non-metal or metalloid to those atoms.", "Electrons between the atoms, as in an electride, count as an atom's unless the density has a maximum there.", "The values leave out spin–orbit coupling."], "structure": {"cell": {"a": 13.62}, "sites": [["Y", "16e", 0.1035, 0.1035, 0.1035], ["Y", "24f", 0.3129, 0, 0], ["Y", "24g", 0.557, 0.25, 0.25], ["Pt", "16e", 0.893, 0.893, 0.893], ["Al", "16e", 0.3279, 0.3279, 0.3279]], "relaxed_in": "r²SCAN", "starting_structure": "a calculated one from the Alexandria database"}, "values": {"mean_charges_e": {"Y": 1.19, "Pt": -2.87, "Al": -1.68}, "charges_of_unlike_sites_e": {"Y1": 1.46, "Y2": 0.87, "Y3": 1.32}, "mean_basin_volumes_Å3": {"Y": 21.0, "Pt": 37.4, "Al": 34.5}, "electrons_outside_the_atoms_per_formula_unit": 0.19}, "ground_state": {"method": "r²SCAN", "program": "our DFT code", "energy_above_hull_meV_per_atom": 0, "magnetic_order": "none"}, "notes_on_the_results": {"notes": ["The density has maxima away from the nuclei, whose 0.19 electrons per formula unit belong to no atom."]}, "run_times": {"this_property": ["Our DFT code, r²SCAN single point with Bader charges (24 atoms, 5×5×5 k-mesh): 1.8 min on 4 vCPUs (Intel Xeon)."]}}